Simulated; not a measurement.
{"formula": "HgGa2Te3Se", "space_group": "P1", "property": "Bader charges", "method": {"name": "r²SCAN+rVV10, with Bader's analysis of the density", "program": "our DFT code", "known_error": "In our tests on over 100 crystals, our DFT code's and VASP's mean charges of an element differed by 0.01 e in the median, and by about 0.3 e at most, in perchlorates, where our DFT code's match a calculation with all the electrons."}, "notes": ["A Bader charge is not an oxidation state: in a salt it's usually smaller, and in an alloy it also counts how the atoms share the space.", "Our own script averages the atoms' charges, and gives any maximum of the density on a bond between two like atoms of a non-metal or metalloid to those atoms.", "The values leave out spin–orbit coupling.", "The remaining notes are on the crystal's structure and ground state.", "Without spin–orbit coupling, a narrow gap in r²SCAN+rVV10 of a compound of Sb, Te, Hg or Tl can be too wide as well as too narrow.", "With spin–orbit coupling a gap in r²SCAN+rVV10 is usually too narrow, so it needn't be nearer the real one than the gap without."], "values": {"mean_charges_e": {"Hg": 0.21, "Ga": 0.78, "Te": -0.37, "Se": -0.66}, "mean_basin_volumes_Å3": {"Hg": 28.2, "Ga": 17.3, "Te": 38.8, "Se": 32.9}}, "structure": {"cell": {"a": 6.045, "b": 6.084, "c": 7.135, "alpha": 114.88, "beta": 113.8, "gamma": 91.19}, "sites": [["Hg", "1a", 0, 0, 0], ["Ga", "1a", 0.5091, 0.5111, 0.9905], ["Ga", "1a", 0.7427, 0.2701, 0.508], ["Te", "1a", 0.1337, 0.1218, 0.7137], ["Te", "1a", 0.3888, 0.8627, 0.278], ["Te", "1a", 0.8916, 0.427, 0.2772], ["Se", "1a", 0.5984, 0.6091, 0.7282]], "relaxed_in": "r²SCAN+rVV10", "starting_structure": "a calculated one from the Open Quantum Materials Database"}, "ground_state": {"method": "r²SCAN+rVV10", "program": "our DFT code", "energy_above_hull_meV_per_atom": 11, "magnetic_order": "none"}, "run_times": {"this_property": ["Our DFT code, r²SCAN+rVV10 single point with Bader charges (7 atoms, 180 k-points): 33 s on 16 vCPUs (Intel Xeon)."]}}